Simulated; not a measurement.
{"material": "amorphous SiO₂/largely crystalline HfO₂ with an oxide layer of 50% Ce and 50% Cs, at 3.6×10¹⁴ cations/cm²", "family": "thinner and thicker dipole layers between amorphous silica and largely crystalline hafnia", "design": {"dopant": "Ce", "codopant": "Cs", "share": 50, "cations": 4}, "added_cations_1e14_per_cm2": {"Ce": 1.81, "Cs": 1.81}, "method": "Learned potentials made this structure. NEP89 quenched the two films, and PET-MAD relaxed them, and then, with every mass set to 25 u, melted the middle of the stack at 5000 K, held it at 3200 K for 4.5 ps, cooled it to 1400 K in 9 ps and then to 100 K, and relaxed it. r²SCAN at 500 eV (PAW, Γ point, dipole correction) then relaxed it for up to 12 steps, towards 0.12 eV/Å. Atoms tagged 0 stayed where the potentials put them, and those tagged 2 moved as one body. The undoped stacks' and crystalline oxides' values were calculated beforehand in the DFT code, with the same PAW files. A threshold shift is the vacuum step of a blank, which is the same stack with a layer of HfO₂, less this stack's. The blank's layer has as many cations as this one. What HSE06 adds to the blank is taken from a blank with eight. No cell was tested for whether bonds still join the silica to the hafnia.", "check_against_measurements": "At this dose the method failed its check. With La, Al and Y, mean shifts from the blank were 0.165 V off, where predicting no shift gives 0.166, though the three came out in the measured order. From the stack with no layer, which wasn't the check's zero, they were 0.05 V off. The measured values were interpolated or scaled from other doses, and the other elements and quantities are unchecked at this one. No measured shift was compared for Ce. No measured shift was compared for Cs.", "limits": "There is no silicon channel, gate metal or fixed charge, and the layer was put at the interface by hand. The potentials have no explicit long-range electrostatics. PET-MAD's energies favour large dipoles more than r²SCAN's do, so it probably exaggerates differences between layers. The slab's free faces can set its gap. The melt's height is fixed by an assumed volume for each oxide, which the added thickness mostly repeats.", "note": "This is one small glass. Its step scatters from glass to glass by 0.6 to 1.2 V, depending on the layer, so only the mean of many is a prediction. A state's shares are as the DFT code divides it among the atoms, and another division would give other shares.", "zero_of_the_shifts": "The blank only adds HfO₂ to HfO₂, which should shift nothing, yet its vacuum step lies 0.21 ± 0.05 V from that of the stack with no layer, for an unknown cause. So the zero of these shifts is unsure by about that much, and those from the blank were mostly more negative than the measured ones.", "threshold_shift_of_all_cells_V": {"mean": -0.886, "standard_error": 0.075, "cells": 119, "mean_from_the_stack_with_no_layer": -0.658}, "r2SCAN": {"vacuum_step_hafnia_less_silica_eV": -0.591, "slab_gap_eV": 1.247, "highest_filled_state_shares": {"O": 0.95, "Si": 0.0, "Hf": 0.05, "Cs": 0.0, "Ce": 0.0}, "lowest_empty_state_shares": {"O": 0.04, "Si": 0.0, "Hf": 0.0, "Cs": 0.0, "Ce": 0.95}, "threshold_shift_V": -0.396, "largest_force_left_eV_per_angstrom": 0.164, "dopants": {"Ce": {"effective_coordination_number": 5.05, "oxygen_bond_angstrom": 2.266, "share_of_its_oxygens_on_Si": 0.3, "share_of_its_oxygens_on_Hf": 0.8}, "Cs": {"effective_coordination_number": 7.64, "oxygen_bond_angstrom": 3.185, "share_of_its_oxygens_on_Si": 0.67, "share_of_its_oxygens_on_Hf": 0.53}}, "Si_O_Si_bridges": 44, "oxygens_on_one_Si": 8, "O_O_bonds": 0}, "structure_from_the_learned_potentials": {"cell_angstrom": [10.5, 10.5, 28.0], "elements": "O O Si O O O O O O Si Si O Si Si Si O O O Si O O O Si O O O Si Si O O Si O O O Si O Si O O Si O O O O O Si O Si O Si Si O O Si Si Si O O O O O Si O O O O Si Si O O O O Hf Hf O Hf O O Hf O Hf O O Hf Hf O Hf O Hf O O O O O O Hf O O O O O Hf O Hf O O Hf Hf O O Hf O O O O O O O O O Hf O O O O Hf O O Hf Hf Hf O O Hf O Hf Hf O O O O O Hf O Cs O O Ce O Cs O O Ce", "tags": "100001000111110101000100000111101001000111011101100111001001000100101010111212121111222121222211111122111121212122212122121122121111222222221122111111111", "positions_angstrom": [[5.237, 4.531, 10.078], [2.27, 1.735, 8.32], [4.449, 5.534, 6.123], [8.019, 7.15, 5.13], [8.524, 3.012, 6.355], [9.564, 5.682, 10.041], [5.318, 6.712, 5.382], [0.569, 9.319, 8.57], [6.514, 10.289, 7.62], [2.928, 0.771, 9.537], [2.258, 7.765, 11.733], [5.746, 8.346, 9.478], [0.742, 4.658, 15.261], [1.26, 0.216, 12.215], [6.81, 8.898, 8.438], [4.473, 0.757, 12.875], [5.598, 1.404, 5.758], [8.323, 9.058, 9.093], [6.651, 0.181, 6.022], [6.735, 7.722, 7.328], [9.37, 0.597, 7.774], [1.677, 4.541, 13.892], [8.494, 4.187, 7.467], [1.124, 5.967, 8.246], [9.398, 8.479, 6.821], [2.342, 7.92, 7.099], [1.857, 1.486, 6.733], [9.694, 3.992, 10.087], [4.413, 0.979, 10.22], [2.491, 6.93, 13.079], [7.522, 2.857, 12.242], [7.057, 4.287, 8.168], [3.94, 4.896, 12.286], [2.818, 5.676, 6.029], [5.484, 4.293, 8.512], [1.725, 4.824, 16.586], [4.62, 2.615, 6.255], [8.17, 0.663, 5.586], [8.886, 5.684, 7.051], [5.262, 8.176, 10.986], [1.445, 9.084, 12.096], [5.788, 6.733, 11.606], [1.88, 10.378, 6.501], [3.663, 8.146, 11.052], [10.321, 5.966, 15.207], [0.72, 5.74, 9.787], [4.791, 5.529, 7.718], [2.991, 5.442, 13.513], [5.86, 9.542, 11.656], [1.972, 9.331, 7.734], [1.638, 6.504, 6.779], [8.755, 3.244, 11.153], [1.85, 0.79, 13.632], [5.398, 5.09, 11.591], [9.27, 1.555, 6.451], [6.573, 7.714, 5.708], [1.387, 6.869, 10.703], [0.367, 1.914, 6.174], [4.869, 4.063, 5.523], [6.63, 1.656, 11.54], [4.868, 2.918, 7.857], [9.285, 6.987, 6.169], [3.149, 9.836, 8.726], [6.601, 4.248, 12.28], [9.59, 3.572, 8.495], [6.321, 9.27, 5.236], [5.339, 0.655, 11.557], [9.541, 9.507, 8.077], [1.876, 0.787, 10.8], [3.066, 2.214, 5.936], [0.841, 4.168, 10.315], [0.346, 6.641, 5.778], [5.049, 2.98, 19.093], [8.982, 3.944, 18.914], [2.81, 2.558, 16.001], [3.167, 0.864, 21.332], [5.814, 9.065, 17.988], [8.417, 9.956, 20.854], [4.71, 7.586, 18.766], [6.666, 7.551, 22.867], [1.22, 2.411, 17.15], [8.775, 2.176, 17.945], [10.076, 5.799, 19.251], [4.628, 0.127, 17.91], [10.167, 6.112, 21.344], [3.163, 4.738, 22.817], [8.42, 3.447, 22.44], [4.994, 2.782, 14.778], [4.918, 8.699, 22.438], [6.503, 6.614, 19.284], [1.418, 7.228, 21.051], [4.916, 1.983, 21.047], [4.918, 7.23, 21.049], [3.165, 9.988, 22.8], [4.94, 6.413, 17.204], [8.417, 0.249, 18.39], [8.063, 2.436, 13.708], [6.585, 0.874, 19.211], [3.69, 4.033, 18.178], [7.897, 7.248, 16.479], [10.166, 7.55, 22.866], [3.167, 6.111, 21.344], [3.148, 9.184, 18.43], [1.435, 5.553, 18.517], [3.521, 1.343, 19.143], [10.248, 0.534, 19.274], [6.666, 6.114, 21.341], [3.688, 1.301, 14.622], [10.171, 2.298, 22.86], [8.179, 0.576, 16.173], [8.417, 8.702, 22.439], [1.059, 0.428, 16.973], [8.422, 4.706, 20.861], [1.421, 1.982, 21.042], [1.413, 9.954, 20.853], [5.417, 2.128, 17.286], [6.669, 9.994, 22.81], [3.082, 6.386, 19.293], [4.922, 9.955, 20.854], [10.172, 4.74, 22.818], [1.054, 9.538, 18.483], [3.167, 2.294, 22.867], [6.81, 3.952, 18.795], [8.624, 4.687, 17.157], [4.913, 4.704, 20.861], [4.916, 3.447, 22.442], [6.224, 4.54, 16.07], [6.668, 4.741, 22.812], [9.802, 7.631, 16.357], [4.207, 4.149, 16.18], [6.926, 5.849, 17.48], [4.197, 10.491, 15.952], [8.416, 7.231, 21.05], [10.169, 0.863, 21.334], [6.667, 2.301, 22.863], [1.417, 8.698, 22.438], [6.667, 0.865, 21.335], [3.17, 7.548, 22.87], [10.166, 9.992, 22.809], [8.418, 1.982, 21.047], [0.97, 7.475, 17.667], [0.114, 3.111, 15.563], [1.42, 3.447, 22.44], [1.417, 4.703, 20.859], [8.986, 7.852, 12.148], [10.165, 0.398, 12.485], [0.558, 3.553, 18.609], [7.307, 2.71, 16.087], [9.944, 9.036, 14.93], [5.553, 8.188, 14.858], [9.57, 9.115, 17.826], [3.876, 5.576, 14.82], [9.899, 0.595, 14.679]]}, "structure_after_r2SCAN": {"cell_angstrom": [10.5, 10.5, 28.0], "elements": "O O Si O O O O O O Si Si O Si Si Si O O O Si O O O Si O O O Si Si O O Si O O O Si O Si O O Si O O O O O Si O Si O Si Si O O Si Si Si O O O O O Si O O O O Si Si O O O O Hf Hf O Hf O O Hf O Hf O O Hf Hf O Hf O Hf O O O O O O Hf O O O O O Hf O Hf O O Hf Hf O O Hf O O O O O O O O O Hf O O O O Hf O O Hf Hf Hf O O Hf O Hf Hf O O O O O Hf O Cs O O Ce O Cs O O Ce", "tags": "100001000111110101000100000111101001000111011101100111001001000100101010111212121111222121222211111122111121212122212122121122121111222222221122111111111", "positions_angstrom": [[5.278, 4.565, 10.065], [2.27, 1.735, 8.32], [4.449, 5.534, 6.123], [8.019, 7.15, 5.13], [8.524, 3.012, 6.355], [9.556, 5.756, 9.989], [5.318, 6.712, 5.382], [0.569, 9.319, 8.57], [6.514, 10.289, 7.62], [2.947, 0.793, 9.504], [2.215, 7.939, 11.655], [5.677, 8.411, 9.421], [0.829, 4.997, 15.074], [1.126, 0.332, 12.039], [6.81, 8.898, 8.438], [4.334, 0.76, 12.831], [5.598, 1.404, 5.758], [8.321, 9.051, 9.086], [6.651, 0.181, 6.022], [6.735, 7.722, 7.328], [9.37, 0.597, 7.774], [1.74, 4.77, 13.708], [8.494, 4.187, 7.467], [1.124, 5.967, 8.246], [9.398, 8.479, 6.821], [2.342, 7.92, 7.099], [1.857, 1.486, 6.733], [9.673, 4.069, 10.064], [4.411, 1.057, 10.18], [2.443, 7.183, 13.034], [7.458, 3.03, 12.205], [7.057, 4.287, 8.168], [3.878, 5.164, 12.084], [2.818, 5.676, 6.029], [5.484, 4.293, 8.512], [1.947, 5.266, 16.257], [4.62, 2.615, 6.255], [8.17, 0.663, 5.586], [8.886, 5.684, 7.051], [5.241, 8.32, 10.944], [1.298, 9.21, 11.942], [5.798, 6.88, 11.532], [1.88, 10.378, 6.501], [3.644, 8.36, 11.05], [10.452, 6.344, 14.993], [0.718, 5.799, 9.791], [4.791, 5.529, 7.718], [3.038, 5.707, 13.375], [5.892, 9.687, 11.566], [1.972, 9.331, 7.734], [1.638, 6.504, 6.779], [8.678, 3.363, 11.103], [1.652, 0.965, 13.457], [5.39, 5.251, 11.528], [9.27, 1.555, 6.451], [6.573, 7.714, 5.708], [1.414, 6.957, 10.642], [0.367, 1.914, 6.174], [4.869, 4.063, 5.523], [6.529, 1.818, 11.603], [4.868, 2.918, 7.857], [9.285, 6.987, 6.169], [3.149, 9.836, 8.726], [6.581, 4.437, 12.279], [9.59, 3.572, 8.495], [6.321, 9.27, 5.236], [5.274, 0.764, 11.557], [9.541, 9.507, 8.077], [1.855, 0.883, 10.705], [3.066, 2.214, 5.936], [0.81, 4.234, 10.341], [0.346, 6.641, 5.778], [5.235, 3.621, 18.748], [9.27, 4.58, 18.571], [2.707, 2.746, 16.076], [3.506, 1.539, 20.927], [6.208, 9.73, 17.753], [8.755, 10.631, 20.448], [5.049, 8.235, 18.421], [7.004, 8.226, 22.461], [0.974, 2.576, 17.082], [9.166, 2.697, 17.619], [10.399, 6.372, 18.781], [4.931, 0.722, 17.623], [10.505, 6.787, 20.938], [3.501, 5.413, 22.412], [8.758, 4.122, 22.034], [4.484, 3.146, 14.282], [5.256, 9.374, 22.032], [6.818, 7.117, 18.867], [1.756, 7.903, 20.646], [5.254, 2.658, 20.641], [5.256, 7.905, 20.643], [3.503, 10.663, 22.395], [5.212, 7.19, 16.808], [8.698, 0.676, 18.128], [8.075, 2.656, 13.656], [6.916, 1.55, 18.796], [3.85, 4.688, 17.913], [8.072, 7.67, 16.094], [10.504, 8.225, 22.461], [3.505, 6.786, 20.938], [3.485, 9.761, 18.137], [1.844, 5.993, 18.173], [3.835, 1.954, 18.84], [10.678, 1.172, 18.767], [7.004, 6.789, 20.935], [3.433, 1.544, 14.481], [10.509, 2.972, 22.454], [8.384, 0.979, 16.039], [8.755, 9.377, 22.033], [1.177, 0.591, 16.499], [8.76, 5.381, 20.455], [1.759, 2.657, 20.636], [1.751, 10.628, 20.448], [5.483, 2.733, 16.902], [7.008, 10.669, 22.404], [3.412, 7.024, 18.913], [5.261, 10.63, 20.449], [10.51, 5.415, 22.412], [1.399, 9.896, 18.099], [3.505, 2.969, 22.461], [7.072, 4.426, 18.378], [8.766, 5.142, 16.753], [5.251, 5.379, 20.455], [5.255, 4.122, 22.036], [6.243, 4.886, 15.746], [7.006, 5.416, 22.406], [9.988, 8.033, 16.173], [4.131, 4.329, 15.856], [7.001, 6.328, 17.041], [4.404, 10.942, 15.729], [8.754, 7.906, 20.644], [10.507, 1.538, 20.928], [7.005, 2.975, 22.457], [1.756, 9.372, 22.032], [7.005, 1.54, 20.929], [3.508, 8.223, 22.464], [10.505, 10.667, 22.403], [8.757, 2.657, 20.641], [1.329, 7.98, 17.294], [0.128, 3.502, 15.396], [1.758, 4.121, 22.034], [1.756, 5.377, 20.453], [8.998, 7.656, 12.366], [10.032, 0.58, 12.228], [0.779, 4.062, 18.373], [7.575, 3.262, 16.022], [9.987, 9.371, 14.708], [5.606, 8.697, 14.515], [9.761, 9.464, 17.712], [4.016, 5.896, 14.605], [9.851, 0.915, 14.391]]}, "run_times": ["melt and quench of 2 cells with the learned potential PET-MAD, 64 runs (153 atoms): 3,071 to 5,132 s each on 4 vCPUs (AMD EPYC, Intel Xeon).", "r²SCAN relaxation, 125 runs (153 atoms): 310 to 4,930 s each on 16 vCPUs (AMD EPYC, Intel Xeon).", "HSE06 single point, 4 runs (153 atoms): 398 to 984 s each on 16 vCPUs (AMD EPYC, Intel Xeon).", "r²SCAN relaxation, with no result as it passed its time limit: 21,604 s on 16 vCPUs (AMD EPYC)."]}